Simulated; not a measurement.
{"property": "capture of carriers at a defect's level", "host": "α-quartz SiO₂", "formula": "SiO2", "space_group": "P3_221", "defect": "Ge on a site of Si next to Mg on a site of Si", "symbol": "Ge_Si–Mg_Si", "level": "(0/-1)", "series": ["Capture at the levels of Ge_Si–Mg_Si in α-quartz SiO₂", "Capture at the (0/-1) level of Ge_Si in α-quartz SiO₂, alone and with a neighbouring defect", "Capture at the (0/-1) level of Mg_Si in α-quartz SiO₂, alone and with a neighbouring defect"], "method": "Every value is calculated by DFT, and not measured, in our plane-wave PAW DFT code. Each is under its method's name: the screened hybrid HSE06; DD-r²SCAN, which is r²SCAN with a share of 1/ε∞ = 0.417 of unscreened exact exchange; the middle-range hybrid HISS; or plain r²SCAN, whose gap is too narrow. The cell has 144 sites, on r²SCAN's lattice, with one mean-value k-point and smooth cutoffs centred on 510 eV (HSE06 and HISS) and 540 eV (DD-r²SCAN and r²SCAN). Each charge's start came from a search of many sites, shapes and spins in r²SCAN and HSE06, on an earlier build. HSE06 relaxed those starts. To find two states that a downhill path joins, one charge's structure is then given the other charge and relaxed. Each method relaxed both states at those spins, and followed each along the line through the minima, with closed shells kept unpolarised. Lower electronic states were searched for at both minima's structures, and not at the other points. The points take a looser SCF tolerance than the default, which moved a test's energy by under 0.2 meV. Where the carrier leaves its orbital on the defect, the difference of the two curves is extended as a straight line. Levels have Kumagai and Oba's correction (Phys. Rev. B 89, 195205), and count from that method's own band edges. The ions beyond the cell are added, as a second vibration that a point charge displaces, to the relaxation energies, Huang–Rhys factors, light, barriers and cross-sections. Cross-sections follow Alkauskas, Yan and Van de Walle (Phys. Rev. B 90, 075202), on each method's anharmonic curves. All take HSE06's electron–phonon coupling with the bands within 26 meV of the edge, uncorrected for the cell's charge, and a point charge's Sommerfeld factor at HSE06's harmonic mean mass. That analysis is by our own code. There is no spin–orbit coupling, dispersion term, vibrational entropy or narrowing of the gap by vibrations.", "lab_check": {"result": "This kind missed most of the marks that were set before it was compared with measurements. Only its levels passed. The figures are HSE06's, mostly for Si, Ge and GaN, and no gate oxide or silicon nitride was checked.", "levels": "Passed in HSE06 and DD-r²SCAN, and missed in the other two. 55 of 57 were found, and missed by 0.13 eV on average (10% of the gap), and by up to 0.67. DD-r²SCAN's missed by 0.13, HISS's by 0.18 and r²SCAN's by 0.28. Differences within a host missed by 0.14 eV, which is 90% of their mean size, though those over 0.2 eV had the right sign in 93% of pairs. The only three in oxides (Ga₂O₃ and ZnO) were all about 0.4 eV too shallow (34 to 71% of their depth). HSE06's gaps of GaN and AlN are 8% too narrow, and the other hybrids' 5 to 16% too wide. Oxides' gaps may be further off.", "relaxation_energies": "Missed. 20 were too large by 0.17 eV on average (53% of the measured mean), as an offset and not a factor, and the other hybrids' were larger still. In GaN about 0.07 eV of that comes from how the measured ones are defined. Changes within a host were good to 28%, and those over 0.1 eV had the right sign in 96% of pairs. Ten phonon energies were 37% too low, largely as they leave out the ions beyond the cell.", "light": "Missed. All 16 energies were too low, by 0.45 eV on average (17%; DD-r²SCAN's missed by 12% and HISS's by 11%) and by up to 1.3 in ZnO, though changes over 0.2 eV within a host all had the right sign. Ten widths in GaN were within 11% on average, but their order was unreliable.", "cross_sections": "Missed badly. 30 of 44 got a value. The 16 that release under three times their relaxation energy were off by a median factor of 10, and by up to 10⁵. The other 14 were off by a median factor of about 6,000, and by up to 10¹⁰ or more, nearly all too low, as were all 7 at attractive centres.", "barriers": "Missed. The cross-sections' own had a value for only 11, which missed by 0.02 eV on average, or as much as their size. Of the 16 classical barriers on the curves, 8 were under 0.1 eV, and the rest were 0.12 to 2.3 eV. So a high barrier or a small cross-section here doesn't show that the real capture is slow."}, "known_error": "A random sample, of 69 levels of 25 defects, was repeated in HSE06 in a cell about twice as large, at one k-point. In gaps over 2 eV the levels moved by 0.3% of the gap on average, the relaxation energies by 1.5% of their mean and the barriers by 5% of theirs. In narrower gaps those were 1.3%, 7% and 27%, the last mostly in a few cases. Cross-sections typically moved under twofold, but at worst by over 10⁵ (in Ge). By the later, fuller set of those repeats, about one in nine distances between the minima, and one in seven Huang–Rhys factors, moved by 10% or more. Searching 26 crossings in all coordinates changed their barriers by about 20% of their mean, and lowered 5 by over 0.1 eV. In a small cell, VASP's HSE06 repeated 172 sums of the two relaxation energies to 0.3% of their mean in the wider gaps, and to 0.5% in the narrower. In one more it ended in another electronic state, and was 55% higher. A barrier that rests on an extended curve is rough. Searching 61 defects again, with three times the random moves, found a lower state at 7 of their 183 stable charges (4%).", "definitions": "Q is the mass-weighted distance along the straight line from the higher charge's minimum (x = 0) to the lower's (x = 1). A charge's relaxation energy is its energy at the other's structure above its own minimum. Its phonon energy is from the cell's curvature along Q about that minimum, and its Huang–Rhys factor counts the phonons in its relaxation. A barrier on the curves is the least classical energy at which the two states meet, with the carrier at its band's edge. Tunnelling or a crossing off the line can make a real activation energy far lower, and a repulsive centre's field adds to it. Marcus's is (released − λ)²/4λ, for the mean relaxation energy λ, where the two are within twofold. A capture is inverted if it releases more than the final charge's relaxation energy. Light's energies are vertical ones, between the level and that band's edge. They're given where they lie in the gap and both charges keep the carrier on the defect, and don't show that it glows. A width is at half height, for a Gaussian. It takes one vibration along the line for all those in the cell, and so is narrower than they would give wherever soft and stiff ones both take part. A cross-section is for direct capture by many phonons alone, into one final structure, and is the coefficient over √(3kT/m), with the density-of-states mass. It leaves out capture through excited or hydrogen-like states, other vibrations, Auger capture and light, so a real one can be far larger. The carrier is taken to be in its band, though many oxides trap holes by themselves. A host's atom between the sites, with an empty site beside it, has sometimes just swung aside by about 1 Å, with its bonds whole. A small v is a vacancy.", "notes_with_values_in_HSE06_unless_they_name_another_method": ["Some of these results are doubtful; see the notes after them."], "band_gap_eV": {"HSE06": 7.82, "DD-r²SCAN": 10.58, "HISS": 8.97, "r²SCAN": 6.61}, "level_above_valence_band_eV": {"HSE06": 2.28, "DD-r²SCAN": 3.81, "HISS": 3.04, "r²SCAN": 1.02}, "distance_between_the_minima_u½Å": {"HSE06": 6.32, "DD-r²SCAN": 7.78, "HISS": 6.98, "r²SCAN": 10.14}, "longest_move_of_an_atom_Å": {"HSE06": 0.68, "DD-r²SCAN": 0.85, "HISS": 0.77, "r²SCAN": 1.01}, "part_of_each_relaxation_energy_from_ions_beyond_the_cell_eV": 0.33, "states": [{"charge": 0, "net_spin_μB": 0, "structure_in_HSE06": "One Mg lies 0.60 Å from a 4-fold site of Si, with 4 O at 1.79 to 2.04 Å. One Ge lies 0.35 Å from a 4-fold site of Si, with 4 O at 1.69 to 1.87 Å. Those two atoms are 3.24 Å apart. Of the host's other atoms, these have drawn together: O–O from 2.65 to 1.46 Å.", "relaxation_energy_eV": {"HSE06": 2.34, "DD-r²SCAN": 3.72, "HISS": 3.37, "r²SCAN": 0.89}, "phonon_energy_meV": {"HSE06": 50, "DD-r²SCAN": 52, "HISS": 54, "r²SCAN": 50}, "Huang_Rhys_factor": {"HSE06": 43.0, "DD-r²SCAN": 68.0, "HISS": 59.0, "r²SCAN": 14.0}}, {"charge": -1, "net_spin_μB": 1, "structure_in_HSE06": "One Mg lies 0.35 Å from a 4-fold site of Si, with 4 O at 1.83 to 1.92 Å. One Ge lies on a 4-fold site of Si, with 4 O at 1.72 to 1.75 Å. Those two atoms are 3.18 Å apart.", "relaxation_energy_eV": {"HSE06": 4.52, "DD-r²SCAN": 5.09, "HISS": 4.97, "r²SCAN": 4.38}, "phonon_energy_meV": {"HSE06": 20, "DD-r²SCAN": 15, "HISS": 17, "r²SCAN": 18}, "Huang_Rhys_factor": {"HSE06": 220.0, "DD-r²SCAN": 320.0, "HISS": 280.0, "r²SCAN": 230.0}}], "electron_capture": {"reaction": "Ge_Si–Mg_Si(0) + e⁻ → Ge_Si–Mg_Si(-1)", "centre": "neutral", "energy_released_eV": {"HSE06": 5.54, "DD-r²SCAN": 6.77, "HISS": 5.93, "r²SCAN": 5.59}, "barrier_rests_on_an_extended_curve_in": "HSE06, DD-r²SCAN, HISS and r²SCAN", "barrier_on_the_curves_eV": {"HSE06": 0.09, "HISS": 0.08}, "Marcus's_barrier_eV": {"HSE06": 0.32, "DD-r²SCAN": 0.32, "HISS": 0.19}, "emitted_light_eV": {"HSE06": 1.02, "DD-r²SCAN": 1.68, "HISS": 0.96, "r²SCAN": 1.21}, "its_width_at_0_K_eV": {"DD-r²SCAN": 1.05, "r²SCAN": 0.96}, "absorbed_light_that_frees_the_carrier_eV": {"DD-r²SCAN": 10.49, "r²SCAN": 6.48}, "doubts_on_the_cross_section": "In HSE06, DD-r²SCAN and HISS the curves cross close to the minimum at which the coupling was taken, where a coupling that is linear in the move vanishes, so the cross-section may be off tenfold or more, mostly by being too small.", "direct_multiphonon_cross_section_at_300_K_cm²": {"HSE06": 2.5e-15, "DD-r²SCAN": 2.7e-16, "HISS": 2.9e-15}, "its_range_among_the_hybrids_in_decades": 1.0, "in_HSE06": {"coupling_eV_per_u½Å": 0.39, "coupling_taken_at": "Ge_Si–Mg_Si(0)", "Sommerfeld_factor_at_300_K": 1.0, "coefficient_at_300_K_cm³_per_s": 4.2e-08, "cross_section_cm²": {"150 K": 2.3e-15, "450 K": 3.1e-15}, "its_activation_energy_near_300_K_eV": 0.01}}, "hole_capture": {"reaction": "Ge_Si–Mg_Si(-1) + h⁺ → Ge_Si–Mg_Si(0)", "centre": "attractive", "energy_released_eV": {"HSE06": 2.28, "DD-r²SCAN": 3.81, "HISS": 3.04, "r²SCAN": 1.02}, "barrier_on_the_curves_eV": {"HSE06": 0.0, "DD-r²SCAN": 0.0, "HISS": 0.04, "r²SCAN": 0.01}, "Marcus's_barrier_eV": {"HSE06": 0.1, "DD-r²SCAN": 0.02, "HISS": 0.08}, "emitted_light_eV": {"DD-r²SCAN": 0.09, "r²SCAN": 0.13}, "absorbed_light_that_frees_the_carrier_eV": {"HSE06": 6.8, "DD-r²SCAN": 8.9, "HISS": 8.01, "r²SCAN": 5.4}, "doubts_on_the_cross_section": "A value over 1.0e-14 cm² passes what s-wave scattering allows at 300 K, so it only shows that the capture is very fast.", "direct_multiphonon_cross_section_at_300_K_cm²": {"HSE06": 2.9e-12, "DD-r²SCAN": 2.4e-12, "HISS": 9.2e-13}, "its_range_among_the_hybrids_in_decades": 0.5, "in_HSE06": {"coupling_eV_per_u½Å": 0.012, "coupling_taken_at": "Ge_Si–Mg_Si(0)", "Sommerfeld_factor_at_300_K": 63.0, "coefficient_at_300_K_cm³_per_s": 1.6e-05, "cross_section_cm²": {"150 K": 4.9e-12, "450 K": 2e-12}, "its_activation_energy_near_300_K_eV": -0.02}}, "agreement_between_methods": {"the_level_lies": {"in the gap's lower half": "HSE06, DD-r²SCAN, HISS and r²SCAN"}, "the_lower_barrier_on_the_curves_is": {"the hole's": "HSE06, DD-r²SCAN and r²SCAN", "neither, within 0.05 eV or both too high": "HISS"}, "the_electron's_capture_is": {"inverted": "HSE06, DD-r²SCAN, HISS and r²SCAN"}, "the_hole's_capture_is": {"not inverted": "HSE06 and HISS", "inverted": "DD-r²SCAN and r²SCAN"}, "range_of_λ_among_the_hybrids_as_percent_of_its_mean": 24}, "atoms_in_HSE06": {"orbital_that_takes_the_carrier": "By Löwdin's projections at x = 0.5 and one k-point, which can make like atoms differ, it has 43% on O7 (mostly p) and 41% on O6 (mostly p), and 1% on the half of the atoms that is furthest from the defect.", "bonds_and_near_distances_that_change_most_Å_from_0_to_-1": ["O7–O6 1.464 → 2.414", "O6–Ge1 1.865 → 1.726", "O6–Mg1 2.043 → 1.919", "Si1–O7 1.706 → 1.603", "O7–Mg1 2.012 → 1.915", "O4–Mg1 1.788 → 1.829"], "columns": "atom | place at x = 0, in Å from the defect's middle | move to x = 1, in Å | moments at x = 0 and 1, in μB | Bader charges likewise", "nearest_atoms": ["Mg1 | -1.39 0.51 -0.67 | 0.11 -0.19 -0.15 | 0.00 0.01 | 1.75 1.75", "Ge1 | 1.39 -0.51 0.67 | 0.03 0.17 0.09 | 0.00 0.02 | 2.59 2.59", "O1 | 0.66 -1.87 1.35 | 0.11 0.08 0.06 | 0.00 0.00 | -1.47 -1.50", "O2 | 3.00 -0.76 0.18 | 0.07 0.15 0.15 | 0.00 0.00 | -1.47 -1.50", "O3 | 1.30 0.88 1.72 | 0.06 -0.01 0.30 | 0.00 0.01 | -1.48 -1.50", "O4 | -1.66 1.86 -1.80 | -0.12 0.05 0.23 | 0.00 0.00 | -1.67 -1.66", "O5 | -2.12 -0.43 0.71 | 0.01 -0.05 -0.09 | 0.00 0.00 | -1.65 -1.66", "O6 | 0.52 -0.18 -0.95 | 0.12 0.39 0.26 | 0.00 0.41 | -0.71 -1.08", "O7 | -0.48 -1.08 -1.52 | -0.39 0.02 -0.56 | 0.00 0.50 | -0.85 -1.23", "Si1 | 0.15 -2.23 -2.61 | -0.15 -0.02 -0.12 | 0.00 0.02 | 3.33 3.34"]}, "curves_in_HSE06": {"columns": "x | Q in u½Å | the cell's energy in eV above its own minimum, of Ge_Si–Mg_Si(0) | of Ge_Si–Mg_Si(-1). Brackets mark a point that the curve leaves out, as one charge's electrons are changing their state there or before it, and a dash one that wasn't obtained.", "points": ["-0.37 | -2.33 | 2.647 | –", "-0.29 | -1.82 | 1.442 | –", "-0.20 | -1.29 | 0.629 | (6.074)", "-0.14 | -0.86 | 0.252 | (5.509)", "0.00 | 0.00 | 0.000 | 4.188", "0.17 | 1.05 | 0.241 | 2.482", "0.33 | 2.11 | 0.751 | 1.315", "0.50 | 3.16 | 1.285 | 0.622", "0.67 | 4.21 | 1.651 | 0.239", "0.83 | 5.27 | 1.875 | 0.053", "1.00 | 6.32 | 2.010 | 0.000", "1.26 | 7.98 | 2.173 | 0.112", "1.62 | 10.23 | 2.556 | 0.546", "2.03 | 12.84 | (3.596) | 1.567", "2.28 | 14.43 | – | 2.642"]}, "host_crystal": {"primitive_cell_Å": ["4.9192 0.0000 0.0000", "-2.4596 4.2602 0.0000", "0.0000 0.0000 5.4160"], "supercell_matrix": [[-2, 1, 0], [-2, -3, 0], [2, 1, 2]], "nearest_image_Å": 13, "means_over_directions_in_r²SCAN": {"optical_permittivity": 2.4, "static_permittivity": 4.5, "mean_longitudinal_optical_phonon_meV": 124}, "masses_of_one_band_and_valley_in_HSE06": {"electron": {"density_of_states": 0.49, "harmonic_mean": 0.49}, "hole": {"density_of_states": 4.2, "harmonic_mean": 3.0}}}, "notes_on_the_results": {"notes_with_values_in_HSE06_unless_they_name_another_method": ["In r²SCAN the search's lowest Ge_Si–Mg_Si(0) had a net spin of 2 μB, but that method's values here are at HSE06's spin.", "At the other charge's structure Ge_Si–Mg_Si(0) has a lower electronic state than the one whose values are given: by 0.95 eV in HSE06 (net spin 2 μB), 2.26 eV in DD-r²SCAN (net spin 0 μB), 1.53 eV in HISS (net spin 0 μB) and 0.40 eV in r²SCAN (net spin 2 μB).", "This Ge_Si–Mg_Si(-1) lies 0.03 eV above the lowest that was found at that charge. The level between the two charges' lowest states is at 2.25 eV from the valence band's edge.", "In HSE06, DD-r²SCAN and HISS an atom moves by over 0.6 Å, so one straight vibration describes the change only roughly.", "In r²SCAN an atom ended over 0.25 Å from its start, so the values are for another structure than HSE06's.", "In r²SCAN a curve has a hump between the minima, so the straight line is a poor path, and its barriers, phonon energies and cross-sections may be far off.", "A level that involves a strongly relaxed state can depend on the cell. "]}, "run_times": ["HSE06 relaxation and search for lower electronic states in our DFT code, 3 runs (144 atoms): 17 to 42 s each on one H100.", "HSE06 in our DFT code: both charges' relaxations, the points of both curves, and the searches for lower electronic states (144 atoms): 242 s on one H100.", "HSE06 relaxation of the perfect supercell, and band edges in the primitive cell, in our DFT code (144 atoms): 15 s on one H200.", "HSE06 electron–phonon couplings with the band edges in our DFT code (144 atoms): 53 s on one H100.", "DD-r²SCAN in our DFT code: both charges' relaxations, the points of both curves, and the searches for lower electronic states (144 atoms): 346 s on one H100.", "DD-r²SCAN relaxation of the perfect supercell, and band edges in the primitive cell, in our DFT code (144 atoms): 14 s on one H200.", "HISS in our DFT code: both charges' relaxations, the points of both curves, and the searches for lower electronic states (144 atoms): 395 s on one H100.", "HISS relaxation of the perfect supercell, and band edges in the primitive cell, in our DFT code (144 atoms): 24 s on one H200.", "r²SCAN in our DFT code: both charges' relaxations, the points of both curves, and the searches for lower electronic states (144 atoms): 999 s on 32 vCPUs (AMD EPYC 9755).", "r²SCAN relaxation of the perfect supercell, and band edges in the primitive cell, in our DFT code (144 atoms): 10 s on 32 vCPUs (AMD EPYC)."]}